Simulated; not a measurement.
{"formula": "WS2", "space_group": "P6_3/mmc", "property": "point defect", "of": {"defect": "S on W's site"}, "method": {"name": "r²SCAN+rVV10 supercell at one k-point, searched from several starting structures in PBEsol, corrected for its size, and set against HSE06's band edges", "program": "VASP 6.6.1, with our DFT code for the band edges and the permittivity, and pydefect 0.10.1 for the correction", "known_error": "This sort of defect wasn't checked systematically, but donors' levels deeper than 0.1 eV were 0.4 eV from measured ones on average, and anion vacancies' 0.6 eV; formation energies were 0.5 eV off for Schottky and Frenkel pairs, nearly all in halides, and a like calculation of neutral oxygen vacancies was 0.8 eV off."}, "notes": ["Charges from +2 to −2 were calculated, in a supercell of 54 atoms whose images lie 9.5 Å apart. There, at one mean-value k-point, away from Γ, VASP relaxed 15 defect structures with PBEsol, and then, with r²SCAN+rVV10, the best at each charge that the defect held. A relaxation stops, often at its first step in the second functional, once it is predicted to gain under 4 meV more in the first or 8 meV in the second, and that gain is counted. One that runs out of steps may have up to 50 meV left. The size correction (after Kumagai and Oba) uses a static permittivity of 5.2 to 13.2 by axis.", "The remaining notes are on the crystal's structure and ground state.", "A crystal with this formula and space group has been made, but this one began from another, predicted structure, and needn't have the same arrangement of atoms.", "The gap in r²SCAN+rVV10 is typically 20 to 30% too narrow, by our tests."], "caution": "Some of these results are doubtful; see the notes after them.", "structure": {"cell": {"a": 3.173, "c": 12.623}, "sites": [["W", "2b", 0, 0, 0.25], ["S", "4f", "1/3", "2/3", 0.1263]], "relaxed_in": "r²SCAN+rVV10", "starting_structure": "a calculated one from the Open Quantum Materials Database"}, "values": {"host_band_gap_eV": 1.66, "stable_charges": [0, -1, -2], "transition_levels": [{"charges": "0/-1", "above_valence_band_eV": 0.86, "below_conduction_band_eV": 0.8}, {"charges": "-1/-2", "above_valence_band_eV": 1.56, "below_conduction_band_eV": 0.1}], "formation_energy_with_fermi_level_at_valence_band_top_eV": {"+2": 4.07, "+1": 3.69, "0": 3.39, "-1": 4.26, "-2": 5.81}, "formation_energy_with_fermi_level_in_mid_gap_eV": 3.39, "growth_for_these_energies": {"favours_the_defect": "most", "chemical_potentials_from_elements_at_0_K_eV": {"S": 0.0, "W": -2.73}, "in_equilibrium_with": ["elemental S"]}, "opposite_growth": {"chemical_potentials_from_elements_at_0_K_eV": {"S": -1.37, "W": 0.0}, "in_equilibrium_with": ["elemental W"], "adds_to_formation_energy_eV": 4.1}, "unpaired_electrons": {"0": 0, "-1": 1, "-2": 0}, "capture_of_a_carrier": {"charge_before": -1, "captures": "hole", "zero_phonon_line_eV": 0.86, "relaxation_energy_eV": 0.02, "mean_phonon_energy_meV": null, "huang_rhys_factor": null, "classical_barrier_to_nonradiative_capture_eV": null, "emission_peak_if_radiative_eV": 0.84, "emission_width_at_300_K_eV": 0.08}}, "ground_state": {"method": "r²SCAN+rVV10", "program": "our DFT code", "energy_above_hull_meV_per_atom": 6, "magnetic_order": "none"}, "notes_on_the_results": {"notes": ["Aligned by the mean electrostatic potential, HSE06's valence-band top lies 0.23 eV below r²SCAN+rVV10's, and its conduction-band bottom 0.19 eV above r²SCAN+rVV10's, whose gap is 1.23 eV with the supercell's settings. These values leave out spin–orbit coupling, which narrows the ground state's gap by 0.06 eV. Unless it is said below, a deep level stays put while those edges move, so its depth changes by that edge's shift.", "No positive state was found to be stable in the gap (though the crossing (+1/0) lies only 0.30 eV inside the valence band).", "At a charge of 0, it has 4 S at 2.29 Å and 2 W at 2.60 Å, where W had 6 S at 2.41 Å (of which 2 S are now 3.00 to 3.06 Å away), and lies 0.8 Å off the site. At a charge of −1, with one unpaired electron and 66% of the atoms' spin on two W, it has 4 S at 2.29 Å and 2 W at 2.61 Å, where W had 6 S at 2.41 Å (of which 2 S are now 3.03 Å away), and lies 0.8 Å off the site. At a charge of −2, it has 4 S at 2.29 Å and 2 W at 2.61 Å, where W had 6 S at 2.41 Å (of which 2 S are now 3.04 Å away), and lies 0.8 Å off the site.", "At a charge of −1 the defect can capture a hole from the valence-band top, which frees 0.86 eV. The atoms then move, by 1.1 amu^½ Å in mass-weighted distance, and give 0.02 eV to phonons, so the emission peaks at 0.84 eV. They relax too little within the cell for the phonons' energy to be told from noise, but by a classical estimate the band is 0.08 eV wide at half its height at 300 K. As it came, that energy is 42 meV, for a Huang–Rhys factor of 0.6, which is only for information. The two states' parabolas cross 7.2 eV up, which is the classical barrier to capture without light. Any error in HSE06's gap passes into these energies. With so little relaxation the barrier can't be told from noise either. In our tests in GaN, this method's emission peaks were 0.15 to 0.9 eV too low.", "That near the conduction-band bottom, and at so high a charge, (−1/−2) may not lie in the gap at all, given the error of the correction for the cell's size.", "At a charge of +2 and +1, where it isn't stable, the last carriers may be the band's own, which only so small a cell holds near the defect. The level (−1/−2) lies inside r²SCAN's own conduction band, and would leave the gap if it moved with that edge to HSE06's. Only the nearest neighbours are listed, so longer bonds may be left out.", "The remaining notes are on the crystal's structure and ground state.", "The crystal lies 6 meV per atom above another structure of this formula, a measured one (COD 9012191) in space group P6_3/mmc too but with its atoms arranged differently."]}, "run_times": {"this_property": ["Our DFT code, r²SCAN single point, 2 runs (6 atoms): 3 s (98 k-points) and 4 s (432 k-points) on 4 vCPUs (AMD EPYC).", "Our DFT code, r²SCAN single point with band energies, 4 runs (6 atoms): from 3 s (98 k-points, bands at 14 k-points) to 6 s (243 k-points, bands at 4 k-points) on 4 vCPUs (AMD EPYC), summing to 19 s.", "Our DFT code, HSE06 single point with band energies (6 atoms, 243 k-points, bands at 4 k-points): 52 s on 16 vCPUs (AMD EPYC).", "Our DFT code, r²SCAN DFPT Γ-point phonons, permittivity and Born charges with their ground state (6 atoms, 243 k-points, further k-points of its own for the field's response): 17 s on 16 vCPUs (AMD EPYC).", "pydefect, finite-size charge corrections, 15 runs: 2 to 3 s each on 4 vCPUs (AMD EPYC), summing to 36 s.", "Its runs, timed or not, include those on the perfect crystal, and any on an element, but not those behind its hull of competing phases."]}}